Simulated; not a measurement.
{"formula": "Tl2Fe2Cl7", "space_group": "Cm", "property": "magnetic ground state among collinear orders", "method": {"name": "r²SCAN+U+rVV10 (U = 2.5 eV on Fe)", "program": "dft", "known_error": "On oxides and halides with a U in our tests, it told rightly whether a magnet has a net moment or is an antiferromagnet in 158 of 184, missed measured ordered moments by 0.3 μB on average, and gave an order to 10 of 11 that really have none. Its competing phases and elements may have used any of our builds. Put on one zero, their energies agreed within 0.13 meV per atom in nine of ten, but about one magnetic run in fifty ended in another state."}, "notes": ["The moments are spins alone, and a site's is that within a sphere whose radius is about 0.4 of its atom's shortest bond.", "A label such as Fe1 counts that element's sites, in the structure's order.", "The values with spin–orbit coupling rest on a further run, with no atom moved and the spins started along c. All the others leave it out.", "In our tests on five chlorides and bromides, the gap in r²SCAN with a U was up to 1.5 eV too narrow.", "With a U, an order of the d orbitals can distort a crystal far more than it really does."], "caution": "Some of these results are doubtful; see the notes after them.", "values": {"magnetic_order": "antiferromagnetic", "kind_of_order_is_decided_in_this_method": true, "net_moment_μB_per_formula_unit": 0.0, "site_moments_μB": {"Fe1": [3.89, -3.89], "Fe2": [3.46, -3.46], "Cl1": [0.15, -0.15], "Cl2": [0.13, -0.13], "Cl3": [0.05, -0.05], "Cl5": [0.14, -0.14], "Cl4": [0.05, -0.05]}, "with_spin_orbit": {"sizes_of_spin_moments_μB": {"Fe": {"from": 3.45, "to": 3.89}, "Cl": 0.1}}, "without_it_on_the_same_k_points": {"sizes_of_spin_moments_μB": {"Fe": {"from": 3.46, "to": 3.89}, "Cl": 0.1}}, "list_of_orders": [{"order": "the ground state's order (spins opposed in none of the Fe1–Fe2 pairs at 4.04 Å, none at 5.31 Å and all of the Fe1–Fe1 pairs at 6.59 Å)", "energy_meV_per_magnetic_atom": -2.2}, {"order": "spins opposed in none of the Fe1–Fe2 pairs at 4.04 Å, all at 5.31 Å and all of the Fe1–Fe1 pairs at 6.59 Å", "energy_meV_per_magnetic_atom": -2.1}, {"order": "spins opposed in all of the Fe1–Fe2 pairs at 4.04 Å, none at 5.31 Å and none of the Fe1–Fe1 pairs at 6.59 Å", "energy_meV_per_magnetic_atom": -1.5}, {"order": "parallel spins", "energy_meV_per_magnetic_atom": 0}]}, "structure": {"cell": {"a": 9.98, "b": 10.387, "c": 6.588, "beta": 105.95}, "sites": [["Tl", "4b", 0, 0.2425, 0], ["Fe", "2a", 0.249, 0, 0.4483], ["Fe", "2a", 0.6655, 0, 0.533], ["Cl", "2a", 0.0193, 0, 0.3594], ["Cl", "2a", 0.3362, 0, 0.7955], ["Cl", "2a", 0.6471, 0, 0.1875], ["Cl", "4b", 0.1846, 0.3146, 0.7087], ["Cl", "4b", 0.3199, 0.1721, 0.3081]], "relaxed_in": "r²SCAN+U+rVV10 (U = 2.5 eV on Fe)", "starting_structure": "a calculated one from the Open Quantum Materials Database"}, "ground_state": {"method": "r²SCAN+U+rVV10", "program": "dft", "energy_above_hull_meV_per_atom": 86}, "notes_on_the_results": {"notes": ["By their coarse meshes of k-points, the list's energies can be several meV off.", "The crystal's relaxation moved far from the starting structure.", "The crystal's relaxation began in space group C2/m with 11 atoms in the primitive cell, and didn't keep that symmetry.", "Spins are parallel out to 6.00 Å, and opposed in all of the Fe1–Fe1 pairs at 6.59 Å and in all of the Fe2–Fe2 pairs at 6.59 Å. The spins form alternating (001) layers, 6.3 Å apart.", "This is the lowest state found from 34 collinear starts. The list's distances and energies, per Fe, are from rougher runs with fewer k-points, on one structure close to the final one. With the two compared states relaxed and with the full k-points, this state lies 2.1 meV per Fe below parallel spins. The list leaves out further states.", "Parallel spins end 66 meV per Fe lower from a later start than from their first one, which may come from another structure, other moments or another filling of the orbitals.", "The electrons with a U may settle in several states, and this is the lowest that a search found in this cell. The orbitals with a U have less symmetry than the starting structure, and the atoms were free to follow."]}}